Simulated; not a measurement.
{"series": "A free film of polar orthorhombic (Pca2₁) HfO2 with (110) faces, 8 layers of cations thick, at its crystal's own lattice, with n × (O replaced by NH) on each face of the cell", "what_changes": "the number n", "about": "These values are gathered from the members' own records, and the series may have further members that aren't given here. A pair of members is compared in the methods that have both. The methods disagree on it if two put it in opposite orders, each by more than any stated margin, and it's otherwise too close to tell if one is within that margin. Signs are counted likewise. A percentage is null where the mean size is within the margin. Agreement between methods doesn't show that they're right.", "quantities": [{"quantity": "the mean surface energy of its two faces, against free NH3 and H2O at 0 K, in J/m²", "methods_and_checks": ["Single points, in VASP unless another code is named, on r²SCAN+rVV10 structures that the learned potential PET-MAD searched, at 0 K with static nuclei. One-shot HSE06 is HSE06's energy and levels on r²SCAN+rVV10's orbitals, without self-consistency. It hasn't been checked against measurements. A search with twice the effort, from another seed, found a lower form, by over 0.02 J/m², in 3 of 34 films with an ending or moved ions that keep their phase. The largest gain was 0.09 J/m², or 8% of their mean surface energy. The records give the forms so found, but a film with no such start may have missed as much."], "members": [{"member": "n = 1", "r²SCAN+rVV10": 2.563, "r²SCAN": 2.326, "PBEsol": 2.134, "LDA": 2.318, "one-shot HSE06": 2.135, "HSE06": 2.127}, {"member": "n = 3", "r²SCAN+rVV10": 3.366, "r²SCAN": 3.144, "PBEsol": 2.855, "LDA": 3.099, "one-shot HSE06": 2.866, "HSE06": 2.856}], "agreement": {"margin": 0.02, "all methods": {"on_each_member's_sign": {"agree": 2, "disagree": 0}, "on_each_pair's_order": {"agree": 1, "disagree": 0}}, "r²SCAN against r²SCAN+rVV10": {"on_each_member's_sign": {"agree": 2, "disagree": 0}, "on_each_pair's_order": {"agree": 1, "disagree": 0}, "mean_difference": -0.23, "mean_absolute_difference_as_percent_of_the_mean_size": 7.7, "mean_absolute_difference_in_changes_between_members_as_percent_of_their_mean_size": 1.9}, "PBEsol against r²SCAN+rVV10": {"on_each_member's_sign": {"agree": 2, "disagree": 0}, "on_each_pair's_order": {"agree": 1, "disagree": 0}, "mean_difference": -0.47, "mean_absolute_difference_as_percent_of_the_mean_size": 15.9, "mean_absolute_difference_in_changes_between_members_as_percent_of_their_mean_size": 10.2}, "LDA against r²SCAN+rVV10": {"on_each_member's_sign": {"agree": 2, "disagree": 0}, "on_each_pair's_order": {"agree": 1, "disagree": 0}, "mean_difference": -0.256, "mean_absolute_difference_as_percent_of_the_mean_size": 8.6, "mean_absolute_difference_in_changes_between_members_as_percent_of_their_mean_size": 2.7}, "one-shot HSE06 against r²SCAN+rVV10": {"on_each_member's_sign": {"agree": 2, "disagree": 0}, "on_each_pair's_order": {"agree": 1, "disagree": 0}, "mean_difference": -0.464, "mean_absolute_difference_as_percent_of_the_mean_size": 15.7, "mean_absolute_difference_in_changes_between_members_as_percent_of_their_mean_size": 9.0}, "HSE06 against r²SCAN+rVV10": {"on_each_member's_sign": {"agree": 2, "disagree": 0}, "on_each_pair's_order": {"agree": 1, "disagree": 0}, "mean_difference": -0.473, "mean_absolute_difference_as_percent_of_the_mean_size": 16.0, "mean_absolute_difference_in_changes_between_members_as_percent_of_their_mean_size": 9.2}}}, {"quantity": "the film's energy over the compound's usual crystal, against free NH3 and H2O at 0 K, in meV per cation", "methods_and_checks": ["Single points, in VASP unless another code is named, on r²SCAN+rVV10 structures that the learned potential PET-MAD searched, at 0 K with static nuclei. One-shot HSE06 is HSE06's energy and levels on r²SCAN+rVV10's orbitals, without self-consistency. It hasn't been checked against measurements. A search with twice the effort, from another seed, found a lower form, by over 0.02 J/m², in 3 of 34 films with an ending or moved ions that keep their phase. The largest gain was 0.09 J/m², or 8% of their mean surface energy. The records give the forms so found, but a film with no such start may have missed as much."], "members": [{"member": "n = 1", "r²SCAN+rVV10": 774.2, "r²SCAN": 723.9, "PBEsol": 667.4, "LDA": 708.4, "one-shot HSE06": 679.5, "HSE06": 677.9}, {"member": "n = 3", "r²SCAN+rVV10": 1003.1, "r²SCAN": 956.5, "PBEsol": 872.8, "LDA": 930.7, "one-shot HSE06": 887.7, "HSE06": 885.5}], "agreement": {"margin": 3.0, "all methods": {"on_each_member's_sign": {"agree": 2, "disagree": 0}, "on_each_pair's_order": {"agree": 1, "disagree": 0}}, "r²SCAN against r²SCAN+rVV10": {"on_each_member's_sign": {"agree": 2, "disagree": 0}, "on_each_pair's_order": {"agree": 1, "disagree": 0}, "mean_difference": -48.5, "mean_absolute_difference_as_percent_of_the_mean_size": 5.5, "mean_absolute_difference_in_changes_between_members_as_percent_of_their_mean_size": 1.6}, "PBEsol against r²SCAN+rVV10": {"on_each_member's_sign": {"agree": 2, "disagree": 0}, "on_each_pair's_order": {"agree": 1, "disagree": 0}, "mean_difference": -119.0, "mean_absolute_difference_as_percent_of_the_mean_size": 13.3, "mean_absolute_difference_in_changes_between_members_as_percent_of_their_mean_size": 10.3}, "LDA against r²SCAN+rVV10": {"on_each_member's_sign": {"agree": 2, "disagree": 0}, "on_each_pair's_order": {"agree": 1, "disagree": 0}, "mean_difference": -69.1, "mean_absolute_difference_as_percent_of_the_mean_size": 7.8, "mean_absolute_difference_in_changes_between_members_as_percent_of_their_mean_size": 2.9}, "one-shot HSE06 against r²SCAN+rVV10": {"on_each_member's_sign": {"agree": 2, "disagree": 0}, "on_each_pair's_order": {"agree": 1, "disagree": 0}, "mean_difference": -105.0, "mean_absolute_difference_as_percent_of_the_mean_size": 11.8, "mean_absolute_difference_in_changes_between_members_as_percent_of_their_mean_size": 9.0}, "HSE06 against r²SCAN+rVV10": {"on_each_member's_sign": {"agree": 2, "disagree": 0}, "on_each_pair's_order": {"agree": 1, "disagree": 0}, "mean_difference": -107.0, "mean_absolute_difference_as_percent_of_the_mean_size": 12.0, "mean_absolute_difference_in_changes_between_members_as_percent_of_their_mean_size": 9.3}}}, {"quantity": "the film's gap, in eV", "methods_and_checks": ["Single points, in VASP unless another code is named, on r²SCAN+rVV10 structures that the learned potential PET-MAD searched, at 0 K with static nuclei. One-shot HSE06 is HSE06's energy and levels on r²SCAN+rVV10's orbitals, without self-consistency. The crystals' ionisation energies in HSE06, one-shot or self-consistent, against 9 from photoemission on oxides and GaN: 7% off on average (our mark is 10%), and 3 are too large in size; the changes between them are 71% off (mark 50%), and 24 of 27 go the right way. This missed our marks. A search with twice the effort, from another seed, found a lower form, by over 0.02 J/m², in 3 of 34 films with an ending or moved ions that keep their phase. The largest gain was 0.09 J/m², or 8% of their mean surface energy. The records give the forms so found, but a film with no such start may have missed as much. With hydrogen on the faces, the levels depend on which of several nearly tied arrangements is lowest. In 33 of our first 94 watered films with several forms, those within 0.1 eV of each other differed by over 0.5 eV in the vacuum's step, and by up to 1.9 eV, or 30% of an ionisation energy. One-shot gaps are wider than self-consistent ones by 10% in TiO2, 32% in CeO2, and within 5% of them in our other compounds that had both."], "members": [{"member": "n = 1", "r²SCAN+rVV10": 4.06, "one-shot HSE06": 4.86, "HSE06": 4.78}, {"member": "n = 3", "r²SCAN+rVV10": 3.5, "one-shot HSE06": 4.24, "HSE06": 4.12}], "agreement": {"margin": 0.05, "all methods": {"on_each_member's_sign": {"agree": 2, "disagree": 0}, "on_each_pair's_order": {"agree": 1, "disagree": 0}}, "one-shot HSE06 against r²SCAN+rVV10": {"on_each_member's_sign": {"agree": 2, "disagree": 0}, "on_each_pair's_order": {"agree": 1, "disagree": 0}, "mean_difference": 0.77, "mean_absolute_difference_as_percent_of_the_mean_size": 20.4, "mean_absolute_difference_in_changes_between_members_as_percent_of_their_mean_size": 10.7}, "HSE06 against r²SCAN+rVV10": {"on_each_member's_sign": {"agree": 2, "disagree": 0}, "on_each_pair's_order": {"agree": 1, "disagree": 0}, "mean_difference": 0.67, "mean_absolute_difference_as_percent_of_the_mean_size": 17.7, "mean_absolute_difference_in_changes_between_members_as_percent_of_their_mean_size": 17.9}}}, {"quantity": "the crystal's ionisation energy through the film's faces, as their mean, in eV", "methods_and_checks": ["Single points, in VASP unless another code is named, on r²SCAN+rVV10 structures that the learned potential PET-MAD searched, at 0 K with static nuclei. One-shot HSE06 is HSE06's energy and levels on r²SCAN+rVV10's orbitals, without self-consistency. The crystals' ionisation energies in HSE06, one-shot or self-consistent, against 9 from photoemission on oxides and GaN: 7% off on average (our mark is 10%), and 3 are too large in size; the changes between them are 71% off (mark 50%), and 24 of 27 go the right way. This missed our marks. A search with twice the effort, from another seed, found a lower form, by over 0.02 J/m², in 3 of 34 films with an ending or moved ions that keep their phase. The largest gain was 0.09 J/m², or 8% of their mean surface energy. The records give the forms so found, but a film with no such start may have missed as much. With hydrogen on the faces, the levels depend on which of several nearly tied arrangements is lowest. In 33 of our first 94 watered films with several forms, those within 0.1 eV of each other differed by over 0.5 eV in the vacuum's step, and by up to 1.9 eV, or 30% of an ionisation energy. One-shot gaps are wider than self-consistent ones by 10% in TiO2, 32% in CeO2, and within 5% of them in our other compounds that had both."], "members": [{"member": "n = 1", "r²SCAN+rVV10": 6.15, "one-shot HSE06": 6.9, "HSE06": 6.81}, {"member": "n = 3", "r²SCAN+rVV10": 5.45, "one-shot HSE06": 6.2, "HSE06": 6.09}], "agreement": {"margin": 0.05, "all methods": {"on_each_member's_sign": {"agree": 2, "disagree": 0}, "on_each_pair's_order": {"agree": 1, "disagree": 0}}, "one-shot HSE06 against r²SCAN+rVV10": {"on_each_member's_sign": {"agree": 2, "disagree": 0}, "on_each_pair's_order": {"agree": 1, "disagree": 0}, "mean_difference": 0.75, "mean_absolute_difference_as_percent_of_the_mean_size": 12.9, "mean_absolute_difference_in_changes_between_members_as_percent_of_their_mean_size": 0.0}, "HSE06 against r²SCAN+rVV10": {"on_each_member's_sign": {"agree": 2, "disagree": 0}, "on_each_pair's_order": {"agree": 1, "disagree": 0}, "mean_difference": 0.65, "mean_absolute_difference_as_percent_of_the_mean_size": 11.2, "mean_absolute_difference_in_changes_between_members_as_percent_of_their_mean_size": 2.9}}}, {"quantity": "the energy of the change from the bare film, against free NH3 and H2O at 0 K, in eV for each (O replaced by NH)", "methods_and_checks": ["Single points, in VASP unless another code is named, on r²SCAN+rVV10 structures that the learned potential PET-MAD searched, at 0 K with static nuclei. One-shot HSE06 is HSE06's energy and levels on r²SCAN+rVV10's orbitals, without self-consistency. It hasn't been checked against measurements. A search with twice the effort, from another seed, found a lower form, by over 0.02 J/m², in 3 of 34 films with an ending or moved ions that keep their phase. The largest gain was 0.09 J/m², or 8% of their mean surface energy. The records give the forms so found, but a film with no such start may have missed as much."], "members": [{"member": "n = 1", "r²SCAN+rVV10": 1.114, "r²SCAN": 1.148, "PBEsol": 1.029, "LDA": 1.014, "one-shot HSE06": 1.054, "HSE06": 1.052}, {"member": "n = 3", "r²SCAN+rVV10": 0.981, "r²SCAN": 1.003, "PBEsol": 0.89, "LDA": 0.931, "one-shot HSE06": 0.906, "HSE06": 0.904}], "agreement": {"margin": 0.03, "all methods": {"on_each_member's_sign": {"agree": 2, "disagree": 0}, "on_each_pair's_order": {"agree": 1, "disagree": 0}}, "r²SCAN against r²SCAN+rVV10": {"on_each_member's_sign": {"agree": 2, "disagree": 0}, "on_each_pair's_order": {"agree": 1, "disagree": 0}, "mean_difference": 0.028, "mean_absolute_difference_as_percent_of_the_mean_size": 2.7, "mean_absolute_difference_in_changes_between_members_as_percent_of_their_mean_size": 9.0}, "PBEsol against r²SCAN+rVV10": {"on_each_member's_sign": {"agree": 2, "disagree": 0}, "on_each_pair's_order": {"agree": 1, "disagree": 0}, "mean_difference": -0.088, "mean_absolute_difference_as_percent_of_the_mean_size": 8.4, "mean_absolute_difference_in_changes_between_members_as_percent_of_their_mean_size": 4.5}, "LDA against r²SCAN+rVV10": {"on_each_member's_sign": {"agree": 2, "disagree": 0}, "on_each_pair's_order": {"agree": 1, "disagree": 0}, "mean_difference": -0.075, "mean_absolute_difference_as_percent_of_the_mean_size": 7.2, "mean_absolute_difference_in_changes_between_members_as_percent_of_their_mean_size": 37.6}, "one-shot HSE06 against r²SCAN+rVV10": {"on_each_member's_sign": {"agree": 2, "disagree": 0}, "on_each_pair's_order": {"agree": 1, "disagree": 0}, "mean_difference": -0.0675, "mean_absolute_difference_as_percent_of_the_mean_size": 6.4, "mean_absolute_difference_in_changes_between_members_as_percent_of_their_mean_size": 11.3}, "HSE06 against r²SCAN+rVV10": {"on_each_member's_sign": {"agree": 2, "disagree": 0}, "on_each_pair's_order": {"agree": 1, "disagree": 0}, "mean_difference": -0.0695, "mean_absolute_difference_as_percent_of_the_mean_size": 6.6, "mean_absolute_difference_in_changes_between_members_as_percent_of_their_mean_size": 11.3}}}, {"quantity": "the mean surface stress, in N/m", "methods_and_checks": ["Single points, in VASP unless another code is named, on r²SCAN+rVV10 structures that the learned potential PET-MAD searched, at 0 K with static nuclei. One-shot HSE06 is HSE06's energy and levels on r²SCAN+rVV10's orbitals, without self-consistency. It hasn't been checked against measurements. A search with twice the effort, from another seed, found a lower form, by over 0.02 J/m², in 3 of 34 films with an ending or moved ions that keep their phase. The largest gain was 0.09 J/m², or 8% of their mean surface energy. The records give the forms so found, but a film with no such start may have missed as much."], "members": [{"member": "n = 1", "r²SCAN+rVV10": -1.32}, {"member": "n = 3", "r²SCAN+rVV10": 1.4}]}, {"quantity": "the polar shift in the film's middle, as a percentage of the crystal's", "methods_and_checks": ["Single points, in VASP unless another code is named, on r²SCAN+rVV10 structures that the learned potential PET-MAD searched, at 0 K with static nuclei. One-shot HSE06 is HSE06's energy and levels on r²SCAN+rVV10's orbitals, without self-consistency. It hasn't been checked against measurements. A search with twice the effort, from another seed, found a lower form, by over 0.02 J/m², in 3 of 34 films with an ending or moved ions that keep their phase. The largest gain was 0.09 J/m², or 8% of their mean surface energy. The records give the forms so found, but a film with no such start may have missed as much. With hydrogen on the faces, the levels depend on which of several nearly tied arrangements is lowest. In 33 of our first 94 watered films with several forms, those within 0.1 eV of each other differed by over 0.5 eV in the vacuum's step, and by up to 1.9 eV, or 30% of an ionisation energy."], "members": [{"member": "n = 1", "r²SCAN+rVV10": 98.0}, {"member": "n = 3", "r²SCAN+rVV10": 81.0}]}]}